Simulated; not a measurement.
{"material": "amorphous Sb₄₅Te₅₅", "nominal_atomic_percent": {"Sb": 45.0, "Te": 55.0}, "how_its_cells_were_made": "A learned potential (a NEP) cooled 6 melts of about 100 atoms (starting temperature 1200 K) at 0.7 to 6.3 K/ps, under 0.3 GPa, and another, PET-MAD, annealed them. VASP, in r²SCAN+rVV10 without spin, then relaxed each glass's atoms and volume at 0 K. The melts were cooled under a load, which was chosen to bring six trial glasses near their measured densities. So fast a quench leaves more disorder than a real glass has, and the composition may really crystallise or unmix.", "cells": 6, "density": {"method": "The volume that VASP's r²SCAN+rVV10 gave after the learned potential's quench.", "known_error": "It was about 4% under the measured density in 32 chalcogenide glasses and films.", "g_per_cm3": 5.88}, "thermal_conductivity": {"method": "Calculated by the harmonic theory of Allen and Feldman, in r²SCAN+rVV10 without spin, by our plane-wave PAW DFT code. That relaxed each cell's atoms again at its volume, to 0.003 eV/Å, and found its force constants by perturbation theory, at 300 eV and Γ. They were interpolated to 4×4×4 wavevectors, with the long-ranged forces of the Born charges. Those forces are left out in cells 2, 3, 4 and 6, and the levels there are smeared by 0.05 eV. A mode's diffusivity sums its couplings to the others by the heat flux, and we gave that sum's delta function a Gaussian's standard deviation of 0.25 to 0.27 meV, which is four spacings of the lower half of the modes. The modes have Bose–Einstein statistics, and the structure is frozen at every temperature. Anharmonicity, the long free paths of sound waves, any electrons' heat and a film's interfaces are left out.", "known_error": "It usually reads low, and it failed its check on changes. For about 35 chalcogenide glasses and films at room temperature, it gave a median of about 0.75 of the measured value, and 0.6 to 1.15 for eight in ten. Most bulk selenides read about 0.7, as did Ge₂Sb₂Te₅, the best-measured film, while one laboratory's films and two Te-rich glasses mostly read high. It followed the changes among bulk Ge–Ga–Se glasses, but among like tellurides it did worse than assuming none. Other temperatures are unchecked, and many such glasses soften or crystallise below 600 K.", "numerical_tests": "In tests on about ten chalcogenide cells, another k-point moved the value at 300 K by up to 4%, and the recommended 500 eV by about 1% at most. Leaving out the Born charges' forces lowered it by 2 to 6%. VASP's force constants, with our own sum, gave 7% more in one cell. Twice the atoms moved GeSe₂'s by −1 ± 3%.", "cautions": ["Some of these results are doubtful; see the notes after them."], "at_300_k_w_per_m_k": 0.162, "its_standard_error_over_the_cells": 0.002, "by_cell_at_300_k_w_per_m_k": {"1": 0.162, "2": 0.164, "3": 0.163, "4": 0.154, "5": 0.171, "6": 0.157}, "thermal_diffusivity_at_300_k_mm2_per_s": 0.141, "by_temperature_w_per_m_k": {"100 K": 0.151, "150 K": 0.157, "200 K": 0.16, "250 K": 0.161, "300 K": 0.162, "400 K": 0.162, "500 K": 0.163, "600 K": 0.163}, "notes_on_the_results": {"cautions": ["In cells 2 and 4, some interpolated modes away from Γ are imaginary, and are left out.", "Cell 4: Its response to a field was very uneven, or off by over 10% by the program's estimate, so it was run again without the field."]}}, "minimum_thermal_conductivity": {"method": "Cahill and Pohl's formula, for comparison, with the speeds of sound from Voigt's averages of VASP's r²SCAN+rVV10 elastic constants. For those a learned potential proposed how the ions follow a strain.", "known_error": "It reads high. For about 35 chalcogenides, the value at 300 K was a median 1.3 times the measured one, and 1.1 to 2.1 for eight in ten. Such cells' Young's moduli average about 14% under the measured ones, so the speeds are probably a little low.", "longitudinal_and_transverse_speeds_km_per_s": [2.2, 1.17], "at_300_k_w_per_m_k": 0.23, "at_high_temperature_w_per_m_k": 0.23}, "thermodynamics": {"method": "Our harmonic sums over the same r²SCAN+rVV10 modes of our DFT code, at constant volume.", "known_error": "They weren't checked against measurements. They leave out anharmonicity, expansion, the glass transition and the configurational entropy.", "heat_capacity_j_per_g_k": {"100 K": 0.169, "150 K": 0.185, "200 K": 0.191, "250 K": 0.194, "300 K": 0.196, "400 K": 0.197, "500 K": 0.198, "600 K": 0.199}, "vibrational_entropy_at_300_k_j_per_k_and_mole_of_atoms": 50.7, "zero_point_energy_mev_per_atom": 16.8}, "vibrations": {"method": "Our sums over the same harmonic r²SCAN+rVV10 modes and Allen–Feldman diffusivities of our DFT code, with the cells pooled. A participation ratio is 1 where all atoms share a mode's energy equally.", "known_error": "They weren't checked against measurements. In four cells of various glasses, VASP's wavenumbers agreed within about 5 cm⁻¹ (root mean square). So small a cell describes the lowest band poorly, and overstates a localised mode's participation ratio.", "columns": ["per cent of the modes", "their mean diffusivity in mm²/s", "per cent of the conductivity at 300 K", "their mean participation ratio at Γ", "per cent of the infrared intensity at Γ, by the Born charges of cells 1 and 5"], "by_wavenumber_per_cm": {"0 to 20": [3.8, 0.496, 13.7, 0.45, 2.5], "20 to 40": [13.4, 0.28, 27.2, 0.52, 7.0], "40 to 60": [17.8, 0.193, 24.7, 0.51, 11.5], "60 to 80": [15.3, 0.133, 14.6, 0.45, 12.2], "80 to 100": [9.6, 0.081, 5.6, 0.27, 15.7], "100 to 120": [6.7, 0.053, 2.5, 0.17, 16.1], "120 to 140": [9.6, 0.063, 4.2, 0.24, 20.6], "140 to 160": [14.7, 0.054, 5.5, 0.3, 9.7], "160 to 180": [9.0, 0.03, 1.9, 0.19, 4.7], "180 to 200": [0.2, 0.001, 0.0, 0.03, 0.0]}}, "notes_on_the_results": {"remarks": ["4 of the 6 melts showed Bragg peaks at first, and ended amorphous only when cooled again, faster."]}, "run_times": ["r²SCAN+rVV10 relaxation, perturbation theory with a field and Allen–Feldman sums in our DFT code, 3 runs (98 to 102 atoms): 3,043 to 3,823 s each on 16 vCPUs (AMD EPYC).", "r²SCAN+rVV10 relaxation, perturbation theory and Allen–Feldman sums in our DFT code, 4 runs (98 to 102 atoms): 2,979 to 3,684 s each on 16 vCPUs (AMD EPYC)."]}